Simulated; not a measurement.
{"formula": "La2AgCuO2S2", "space_group": "P-4m2", "property": "Seebeck coefficient against doping and temperature", "of": {"carriers": "electrons"}, "method": {"name": "Boltzmann equation at a constant relaxation time, on HSE06's bands with spin–orbit coupling, as our own script fitted them to its levels and r²SCAN's", "program": "The DFT code and BoltzTraP2 26.3.1", "known_error": "In our only tests with gaps over 1 eV in r²SCAN, on three oxides and TiCoSb, whose gaps reach 2.2 eV, it fell short of all 14 measured coefficients, typically by a third. Our checks add no k-points between the lines that a note describes, so a value can occasionally be off by several times what they show, above all where many bands cross near an edge, as in a supercell."}, "notes": ["Each mass is that of one parabolic band with as many electrons and the same conductivity or Seebeck coefficient.", "The values without an axis are for grains of all orientations side by side.", "While one sign of carrier conducts, the coefficient depends on how the relaxation time changes with energy, and not on its length. The second set of values has scattering in proportion to the density of states, which in doped crystals missed measurements by more, nearly always falling short, and sometimes had the wrong sign.", "The highest power factor is sought among the dopings of 10¹⁷ to 10²¹ per cm³ that give the coefficient the carriers' own sign, and leave the Fermi level within 0.5 eV of the gap.", "Doping only moves the Fermi level in the static crystal's bands, which is crude at 10²¹ per cm³. Phonon drag and polarons are left out, and whether the crystal can be so doped or so heated isn't calculated.", "The remaining notes are on the crystal's structure and ground state.", "r²SCAN binds monovalent Cu in oxides too weakly against divalent Cu and the metal, by about 0.1 eV for each Cu atom in our test against measurement. So it makes Cu₂O unstable against CuO and Cu, though the real one is stable.", "r²SCAN puts Cu's and Ag's filled d levels too high, so such a compound's gap is typically 0.6 to 1.1 eV too narrow, and can close."], "caution": "Some of these results are doubtful; see the notes after them.", "structure": {"cell": {"a": 4.03, "c": 8.827}, "sites": [["Ag", "1a", 0, 0, 0], ["La", "2g", 0, 0.5, 0.3586], ["Cu", "1b", 0.5, 0.5, 0], ["O", "1c", 0.5, 0.5, 0.5], ["O", "1d", 0, 0, 0.5], ["S", "2g", 0, 0.5, 0.8224]], "relaxed_in": "r²SCAN", "starting_structure": "a calculated one from the Open Quantum Materials Database"}, "values": {"net_doping_per_cm3": [1e+18, 1e+19, 1e+20, 1e+21], "seebeck_coefficient_microvolt_per_K": {"300 K": [-369, -182, -55, null], "600 K": [-462, -269, -106, null], "900 K": [-520, -324, -147, null]}, "seebeck_coefficient_with_scattering_by_density_of_states_microvolt_per_K": {"300 K": [-318, -136, -23, null], "600 K": [-404, -212, -52, null], "900 K": [-455, -259, -82, null]}, "seebeck_coefficient_by_axis_microvolt_per_K": {"a": {"300 K": [-370, -183, -57, null], "600 K": [-465, -271, -110, null], "900 K": [-524, -329, -154, null]}, "c": {"300 K": [-367, -181, -51, null], "600 K": [-456, -262, -94, null], "900 K": [-504, -308, -124, null]}}, "conductivity_over_relaxation_time_1e18_per_ohm_m_s": {"300 K": [0.071, 0.69, 5.7, null], "600 K": [0.063, 0.62, 5.4, null], "900 K": [0.056, 0.55, 4.8, null]}, "conductivity_over_relaxation_time_by_axis_1e18_per_ohm_m_s": {"a": {"300 K": [0.078, 0.76, 6.5, null], "600 K": [0.071, 0.7, 6.1, null], "900 K": [0.063, 0.62, 5.5, null]}, "c": {"300 K": [0.056, 0.54, 4.3, null], "600 K": [0.049, 0.48, 3.9, null], "900 K": [0.041, 0.4, 3.3, null]}}, "fermi_level_above_the_conduction_band_bottom_eV": {"300 K": [-0.04, 0.03, 0.18, null], "600 K": [-0.15, -0.02, 0.16, null], "900 K": [-0.28, -0.1, 0.13, null]}, "conductivity_mass_in_electron_masses": {"300 K": [0.4, 0.41, 0.49, null], "600 K": [0.44, 0.45, 0.53, null], "900 K": [0.51, 0.51, 0.59, null]}, "seebeck_mass_in_electron_masses": {"300 K": [0.38, 0.38, 0.4, null], "600 K": [0.39, 0.4, 0.41, null], "900 K": [0.41, 0.41, 0.43, null]}, "highest_power_factor_over_relaxation_time_1e10_W_per_m_K2_s": {"300 K": 2.4, "600 K": 6.3, "900 K": 10}, "doping_at_that_power_factor_per_cm3": {"300 K": 2e+19, "600 K": 5e+19, "900 K": 9e+19}, "seebeck_coefficient_at_that_power_factor_microvolt_per_K": {"300 K": -137, "600 K": -142, "900 K": -155}, "gap_of_these_bands_eV": 2.59}, "ground_state": {"method": "r²SCAN", "program": "dft", "energy_above_hull_meV_per_atom": 33, "magnetic_order": "none"}, "notes_on_the_results": {"notes": ["The bands are r²SCAN's, corrected by a fit to HSE06's own levels at 51 k-points. Near the edges the fit misses a point that is left out of it by about 3 meV, on average.", "The bands have a gap of 2.59 eV, against a gap of 1.86 eV in r²SCAN with spin–orbit coupling. HSE06 places f bands only roughly, so these results would be unreliable if the narrow f bands of La lay near a band edge, which this calculation doesn't tell.", "Within 0.3 eV of their bottom, the conduction bands have minima at Γ (one valley).", "The sums count the calculated bands' states within 1.2 eV of the band edges, with BoltzTraP2's limit on the Fermi function's argument (fd._FD_XMAX) set to 60. For the second set, our script finds the mean squared velocity at each energy in bins of 0.005 meV, on up to eight randomly shifted k-meshes.", "BoltzTraP2 interpolated the bands from 283 k-points that symmetry leaves distinct, and misses further points near the edges by about 1 meV. The crystal's lattice planes lie up to 8.8 Å apart, so each k-point near a band edge was put on a line of 12 across the zone, at right angles to those planes. As a check, the sums were repeated with lines of half as many, and with a Fourier series that is smoother from one line to the next, each time with other random shifts. That changes the given tables of Seebeck coefficients and conductivities by 1% or less, with a coefficient's size taken as at least 86 μV/K and at most 500.", "A null Seebeck coefficient at one doping is where the Fermi level would lie over 0.5 eV beyond the gap, which wasn't calculated."]}, "run_times": {"this_property": ["r²SCAN+SOC single point with band energies, 3 runs (8 atoms, 64 k-points): from 14 s (bands at 30 k-points) to 19 s (bands at 48 k-points) on 16 vCPUs (Intel Xeon), summing to 51 s.", "r²SCAN+SOC single point with band energies, 2 runs (8 atoms, 64 k-points): 26 s (bands at 10 k-points) and 46 s (bands at 13 k-points) on 4 vCPUs (Intel Xeon).", "Gaussian-process model of a hybrid's correction to the bands, 3 runs: 1 to 2 s each on 4 vCPUs (Intel Xeon), summing to 5 s.", "HSE06+SOC single point with band energies, 2 runs (8 atoms, 32 k-points, light settings): 50 s (bands at 18 k-points) and 67 s (bands at 23 k-points) on 16 vCPUs (AMD EPYC).", "r²SCAN+SOC single point with band energies, 2 runs (8 atoms, 64 k-points, bands at 91 k-points): 39 to 41 s each on 16 vCPUs (Intel Xeon).", "BoltzTraP2, band interpolation and Boltzmann transport, 3 runs (8 atoms, 12 bands): from 18 s (283 irreducible k-points) to 20 s (219 irreducible k-points) on 4 vCPUs (AMD EPYC), summing to 57 s.", "BoltzTraP2, band interpolation and search for valleys (8 atoms, 12 bands, 107 irreducible k-points): 3 s on 4 vCPUs (AMD EPYC).", "Together these used 75 vCPU-minutes."]}}